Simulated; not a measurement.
{"formula": "Cs3NaPu2Cl9", "space_group": "P-3m1", "property": "electric field gradients and quadrupole couplings", "method": {"name": "r²SCAN+U (U = 1 eV on Pu)", "program": "dft", "known_error": "In our tests on 74 crystals, none a known magnet or with a U, 83 quadrupole couplings lay typically 10% from the measured ones, but small ones can be far off, and in four salts with nearly degenerate d orbitals Fe's Mössbauer splittings were mostly 1.6 to 3 times too large."}, "notes": ["The gradients are for atoms at rest. Vzz is the tensor's principal value of largest size. A coupling is the size of eQVzz/h, for the isotope's tabulated quadrupole moment Q (Stone, IAEA, INDC(NDS)-0833, 2021). A site's number counts its element's sites in the structure's order.", "Spin–orbit coupling is left out, which can move the gradients at and beside Pu. In our tests it moved some heavy elements' by next to nothing, and Bi's in Bi₂Se₃ by over half.", "The remaining notes are on the crystal's structure and ground state.", "In our tests, r²SCAN+U put plutonium's dihalides, Pu₂Cl₅ and Pu₂Br₅ 40 to 110 meV per atom below mixtures of the metal and the trihalide. That is doubtful, since a study of the phase diagram of Pu and PuCl₃ found no lower chloride (Los Alamos report LADC-5728).", "The ground state's moments on plutonium are the spins alone, without the orbital moments that spin–orbit coupling brings. The real moments on plutonium, and their order, may be quite different, and in many such metals they vanish.", "r²SCAN+U can choose the wrong magnetic order, or give one to a crystal that really has none."], "caution": "Some of these results are doubtful; see the notes after them.", "structure": {"cell": {"a": 7.8, "c": 9.594}, "sites": [["Cs", "1a", 0, 0, 0], ["Cs", "2d", "1/3", "2/3", 0.3482], ["Na", "1b", 0, 0, 0.5], ["Pu", "2d", "1/3", "2/3", 0.8229], ["Cl", "3e", 0.5, 0, 0], ["Cl", "6i", 0.1644, 0.8356, 0.6674]], "relaxed_in": "r²SCAN+U (U = 1 eV on Pu)", "starting_structure": "a calculated one from the Alexandria database"}, "values": {"sites": {"Cs1": {"Vzz_1e21_V_per_m2": -2.15, "asymmetry": 0.01, "isotope": "133Cs", "quadrupole_coupling_size_MHz": 0.178, "highest_NQR_line_MHz": 0.038}, "Cs2": {"Vzz_1e21_V_per_m2": 1.28, "asymmetry": 0.31, "isotope": "133Cs", "quadrupole_coupling_size_MHz": 0.106, "highest_NQR_line_MHz": 0.022}, "Na": {"Vzz_1e21_V_per_m2": -0.07, "asymmetry": 0.69, "isotope": "23Na", "quadrupole_coupling_size_MHz": 0.179, "highest_NQR_line_MHz": 0.096}, "Pu": {"Vzz_1e21_V_per_m2": null}, "Cl1": {"Vzz_1e21_V_per_m2": 4.31, "asymmetry": 0.02, "Vzz_axis": "towards a neighbouring Pu", "isotope": "35Cl", "quadrupole_coupling_size_MHz": 8.51, "highest_NQR_line_MHz": 4.25}, "Cl2": {"Vzz_1e21_V_per_m2": 2.37, "asymmetry": 0.09, "Vzz_axis": "along its bonds to Na and Pu", "isotope": "35Cl", "quadrupole_coupling_size_MHz": 4.68, "highest_NQR_line_MHz": 2.34}}}, "ground_state": {"method": "r²SCAN+U", "program": "dft", "energy_above_hull_meV_per_atom": 0, "magnetic_order": "antiferromagnetic", "kind_of_order_is_decided_in_this_method": false}, "notes_on_the_results": {"notes": ["In 10²¹ V/m², Vzz comes out as +13.2 (asymmetry 0.66) at Pu. That isn't given as a value, since the f shell may be partly filled, and this calculation can't be relied on for which of its orbitals are filled.", "By Löwdin's projections, Cl1's p orbital along the axis of Vzz holds 1.75 electrons, and the two across it 1.84 each on average; Cl2's p orbital along the axis of Vzz holds 1.81 electrons, and the two across it 1.85 each on average. These counts move charge from anions to cations, so they compare only between sites with like neighbours, and to about 0.03 electron. In our tests an imbalance of under 0.2 electron followed the gradient poorly.", "At Cs1, Cs2 and Na, a coarser mesh of k-points may change the gradient by up to a quarter, or by 0.04 × 10²¹ V/m² where it is small.", "The gradients are those of the magnetic state, whose order, uneven filling of the orbitals or slight distortion can give a site a gradient or an asymmetry that the structure's symmetry forbids. Where it makes a site's atoms differ, the largest is given. Vzz runs from +3.32 to +4.31 at Cl1 and from +1.85 to +2.37 at Cl2. An NQR line leaves out the hyperfine field of that order, which would split it.", "The remaining notes are on the crystal's structure and ground state.", "The lowest calculated mixture of competing phases rests on the fitted energy of Pu, with which that metal's compounds can be off by 1 eV for each of its atoms. Alloys and other metal-rich compounds of Pu are left out in r²SCAN+U, and one of them might lower the mixture.", "The magnetic order is undecided, since the lowest states are too close to rank with confidence.", "An order of the f orbitals strains the crystal by up to 0.4% and shifts atoms by up to 0.03 Å, which is averaged out in the structure that is given.", "The electrons with a U may settle in several states, and this is the lowest that a search found in this cell.", "The ground state's Fermi level lies about 0.2 eV above a gap of about 0.9 eV, with 2 electrons between them for every 30 atoms, and about 0.1 eV below a gap of about 0.6 eV, with 2 holes between them for every 30 atoms.", "The crystal comes out as a metal with its U, which suits insulators: a U favours moments, and an order of charges or orbitals that would open a gap can be missed."]}, "run_times": {"this_property": ["r²SCAN+U single point with electric field gradients, 2 runs (30 atoms, spin-polarised): 83 s (60 k-points) and 2.6 min (120 k-points) on 16 vCPUs (Intel Xeon).", "r²SCAN+U single point (30 atoms, 128 k-points, spin-polarised): 3.0 min on 16 vCPUs (Intel Xeon).", "Together these used 1.9 vCPU-hours."]}}